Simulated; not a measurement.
{"subject": "Diffusion of Zr in place of Si, with one Si vacancy, along the (110) twin boundary of NiSi (MnP type)", "series": ["Vacancies, alone or with a guest, diffusing along the (110) twin boundary of NiSi (MnP type), in which the moving element changes", "Diffusion of Zr in place of Si, with one Si vacancy, along grain boundaries of NiSi (MnP type), in which the boundary changes"], "method": "Plane-wave PAW r²SCAN, at a cutoff of 480 eV, with no spin–orbit coupling, zero-point energy, tunnelling or entropy. The periodic cell has 144 sites and one defect, 8.3 Å from its images. Its size is fixed, as are the atoms at its second boundary, 12.5 Å away. The perfect crystal's cell has 96 sites, and meshes that are about as dense. A learned potential proposed the defect's forms and the hops between them, some of several atoms at once, within about 4.5 Å of the boundary. An optimiser of ours then relaxed on r²SCAN's forces the forms that might be lowest, and the forms and saddles of the lowest routes, aiming at 0.03 eV/Å, on 6 k-points and with a Gaussian smearing of 0.25 eV. Those runs had no spin. It passed by those of the host's hops that the potential, corrected by the case's DFT results, put about 0.3 eV or more under their route's top. Hops in which atoms pass from site to site in a ring round the cell, or that take an antisite about half its width from the rest of the defect, were left out. Each relaxed hop was traced from end to end, in steps that move no atom by more than about 1 Å, so a short one may have no points but its ends and its top. No frequencies were calculated. Each energy is a single point on 36 k-points, with a search for lower electronic states, extrapolated from a smearing of 0.15 eV. There the program solves a few k-points and interpolates to the rest, and the search's trials take a coarser mesh. The other methods are such single points on r²SCAN's deciding structures, on 36 k-points, scaled to their own volume of NiSi: PBEsol (360 eV, lengths × 0.9978) and RPBE (360 eV, lengths × 1.0162). Lengths, charges and moments are r²SCAN's. A route is a chain of hops that carries Zr on without end, at least partly along the named direction, and its migration barrier is its highest point over that defect's lowest form. A guest and its vacancy or extra atom travel together, within about half the cell's width, so routes on which they part are left out. Of the host's atoms only Si was sent from site to site, so forms and routes with antisites weren't sought, though any that turned up count. They could raise or lower the barrier. Each migration barrier counts from the lowest state in its own cell, so where the boundary binds the mover it can have a higher one than the crystal and still carry more.", "known_errors": "In random cases without a gap, a second search, twice as hard and on another potential, changed the easiest direction's value by 0.03 eV on average (2% of the mean value), and by over 0.1 eV in 4 of 32, and the other direction's by 0.02 eV on average (1% of the mean value), and by over 0.1 eV in 3 of 32. In tests, mostly of metals' grain boundaries, a new search in a cell of about twice the area changed the easiest direction's value by 0.15 eV on average (8% of the mean value), and by over 0.1 eV in 7 of 12, and the other direction's by 0.13 eV on average (6% of the mean value), and by over 0.1 eV in 3 of 11. One ordered boundary or interface at 0 K isn't a real one, which is more disordered and has many routes. ", "lab_check": "Too few measurements could be compared to pass or fail our migration barriers in conducting compounds. The mean error of r²SCAN was 1.56 eV for 3 loosely measured activation energies of guests in films of TiN (205% of their size, with all of ours too high). Such measurements disagree widely, and a film may have open gaps between its grains.", "clean_boundary": {"method": "r²SCAN", "crystal": "MnP type", "disorientation_deg": 66.63, "energy_J_m2": 0.647, "excess_volume_A": -0.05, "work_of_separation_J_m2": 3.24, "roomiest_hole_radius_A": 1.94, "roomiest_hole_radius_in_the_bulk_A": 1.93, "repeat_in_coincidence_cells": 1, "found_by": "A search of 999 trials on interatomic potentials, ranked by the learned PET-MAD, varied the grains' slide, the boundary's number of atoms and its repeat, at the crystal's composition. r²SCAN relaxed the lowest candidates, and this is the lowest of those that ended soundly, or the simplest that ties with it."}, "in_the_perfect_crystal": [{"defect": "Zr in place of Si, with one Si vacancy", "searched": {"PET-MAD": {"starts": 53, "forms": 34, "paths": 293}, "r²SCAN": {"forms": 6, "paths": 5, "further_tops_looked_at": 4}}, "forms": [{"form": "A", "Zr": {"neighbours_A": {"Ni": [2.57, 2.66, 2.8, 2.87, 2.92, 3.06, 3.15], "Si": [2.72, 2.81, 2.86, 2.91, 3.0]}, "next_atom_beyond_those_A": 3.32, "Voronoi_volume_A3": 17.2, "from_the_nearest_Si_site_A": 1.22, "Bader_charge_e": 1.67}, "emptiest_Si_site_before_it_was_emptied": {"neighbours_A": {"Ni": [2.26, 2.31, 2.31, 2.36, 2.39, 2.39], "Si": [2.65, 2.65]}, "next_atom_beyond_those_A": 3.16, "Voronoi_volume_A3": 12.3}, "nearest_atom_to_that_site_now_A": 1.63, "Zr_to_that_A": 1.63, "host_atoms_well_off_their_sites": 2, "over_the_lowest_form_eV": {"r²SCAN": 0.0}}, {"form": "B", "Zr": {"neighbours_A": {"Ni": [2.51, 2.66, 2.67, 2.79, 2.93, 3.04, 3.05], "Si": [2.62, 2.78, 2.82, 3.0]}, "next_atom_beyond_those_A": 3.23, "Voronoi_volume_A3": 16.4, "from_the_nearest_Si_site_A": 0.93, "Bader_charge_e": 1.64}, "emptiest_Si_site_before_it_was_emptied": {"neighbours_A": {"Ni": [2.26, 2.31, 2.31, 2.36, 2.39, 2.39], "Si": [2.65, 2.65]}, "next_atom_beyond_those_A": 3.16, "Voronoi_volume_A3": 12.3}, "nearest_atom_to_that_site_now_A": 1.67, "Zr_to_that_A": 2.34, "host_atoms_well_off_their_sites": 1, "over_the_lowest_form_eV": {"r²SCAN": 0.38}}, {"form": "C", "Zr": {"neighbours_A": {"Ni": [2.54, 2.59, 2.76, 2.81, 2.92, 2.94, 2.99], "Si": [2.62, 2.78, 2.88, 2.92, 2.97]}, "next_atom_beyond_those_A": 3.28, "Voronoi_volume_A3": 15.8, "from_the_nearest_Si_site_A": 0.81, "Bader_charge_e": 1.65}, "emptiest_Si_site_before_it_was_emptied": {"neighbours_A": {"Ni": [2.26, 2.31, 2.31, 2.36, 2.39, 2.39], "Si": [2.65, 2.65]}, "next_atom_beyond_those_A": 3.16, "Voronoi_volume_A3": 12.3}, "nearest_atom_to_that_site_now_A": 2.09, "Zr_to_that_A": 4.94, "host_atoms_well_off_their_sites": 1, "over_the_lowest_form_eV": {"r²SCAN": 0.88}}], "main_hops": [{"hop": 1, "between_forms": ["B", "C"], "atoms_that_move_A": [["Si", 2.0]], "Si_at_the_top": {"neighbours_A": {"Ni": [2.14, 2.15]}, "next_atom_beyond_those_A": 2.53, "Voronoi_volume_A3": 14.0, "Bader_charge_e": 0.64}, "top_over_its_two_ends_eV": {"r²SCAN": [0.97, 0.48]}, "top_over_the_lowest_form_eV": {"r²SCAN": 1.35}}], "lowest_route_in_any_direction": {"hops_in_a_repeat": 24, "repeat_A": 3.34, "highest_hop": 1, "migration_barrier_eV": {"r²SCAN": 1.35, "PBEsol": 1.24, "RPBE": 1.17}}}], "at_the_boundary": [{"defect": "Zr in place of Si, with one Si vacancy", "searched": {"PET-MAD": {"starts": 146, "forms": 186, "paths": 630}, "r²SCAN": {"forms": 32, "paths": 20, "further_tops_looked_at": 15}}, "forms": [{"form": "A", "Zr": {"height_A": 0.01, "neighbours_A": {"Ni": [2.44, 2.6, 2.61, 2.77, 2.79, 2.8, 2.86, 2.89, 3.05], "Si": [2.78, 2.96, 3.04, 3.05]}, "next_atom_beyond_those_A": 3.48, "Voronoi_volume_A3": 15.8, "from_the_nearest_Si_site_A": 0.86, "Bader_charge_e": 1.65}, "emptiest_Si_site_before_it_was_emptied": {"height_A": 0.97, "neighbours_A": {"Ni": [2.28, 2.29, 2.29, 2.31, 2.33], "Si": [2.5, 2.54, 2.6]}, "next_atom_beyond_those_A": 3.17, "Voronoi_volume_A3": 12.1}, "nearest_atom_to_that_site_now_A": 1.65, "Zr_to_that_A": 1.65, "over_the_lowest_form_eV": {"r²SCAN": 0.0}}, {"form": "B", "Zr": {"height_A": 3.35, "neighbours_A": {"Ni": [2.57, 2.58, 2.6, 2.64, 2.66, 2.74, 3.17], "Si": [2.8, 2.86, 2.91, 2.91, 3.02, 3.1, 3.11, 3.16]}, "next_atom_beyond_those_A": 3.6, "Voronoi_volume_A3": 15.3, "from_the_nearest_Si_site_A": 0.43, "Bader_charge_e": 1.65}, "emptiest_Si_site_before_it_was_emptied": {"height_A": 1.93, "neighbours_A": {"Ni": [2.28, 2.29, 2.3, 2.34, 2.36, 2.4], "Si": [2.59, 2.66]}, "next_atom_beyond_those_A": 3.16, "Voronoi_volume_A3": 12.0}, "nearest_atom_to_that_site_now_A": 2.15, "Zr_to_that_A": 3.44, "over_the_lowest_form_eV": {"r²SCAN": 1.41}}, {"form": "C", "Zr": {"height_A": 1.94, "neighbours_A": {"Ni": [2.37, 2.45, 2.52, 2.62, 2.64, 2.71], "Si": [2.84, 2.84, 2.85, 2.89, 2.92]}, "next_atom_beyond_those_A": 3.03, "Voronoi_volume_A3": 14.3, "from_the_nearest_Si_site_A": 0.53, "Bader_charge_e": 1.58}, "emptiest_Si_site_before_it_was_emptied": {"height_A": 3.64, "neighbours_A": {"Ni": [2.25, 2.28, 2.33, 2.37, 2.38, 2.43], "Si": [2.67, 2.69]}, "next_atom_beyond_those_A": 3.1, "Voronoi_volume_A3": 12.4}, "nearest_atom_to_that_site_now_A": 2.23, "Zr_to_that_A": 2.85, "over_the_lowest_form_eV": {"r²SCAN": 1.97}}], "main_hops": [{"hop": 1, "between_forms": ["one that isn't listed", "one that isn't listed"], "atoms_that_move_A": [["Si", 1.52]], "Si_at_the_top": {"height_A": 2.77, "neighbours_A": {"Ni": [2.16, 2.24, 2.25, 2.3], "Si": [2.36, 2.4]}, "next_atom_beyond_those_A": 2.7, "Voronoi_volume_A3": 12.8, "Bader_charge_e": 0.5}, "top_over_the_lowest_form_eV": {"r²SCAN": 2.25}}, {"hop": 2, "between_forms": ["B", "C"], "atoms_that_move_A": [["Zr", 2.97]], "Zr_at_the_top": {"height_A": 2.83, "neighbours_A": {"Ni": [2.53, 2.58, 2.58, 2.63, 2.91, 3.0], "Si": [2.81, 2.82, 2.96, 2.97, 3.13]}, "next_atom_beyond_those_A": 3.32, "Voronoi_volume_A3": 17.1, "Bader_charge_e": 1.67}, "top_over_its_two_ends_eV": {"r²SCAN": [0.93, 0.36]}, "top_over_the_lowest_form_eV": {"r²SCAN": 2.34}}], "lowest_route_along_[001]": {"hops_in_a_repeat": 36, "repeat_A": {"[001]": 5.57, "[1-10]": 6.11}, "highest_hop": 2, "migration_barrier_eV": {"r²SCAN": 2.34, "PBEsol": 2.44, "RPBE": 2.13}}, "lowest_route_along_[1-10]": {"hops_in_a_repeat": 36, "repeat_A": {"[001]": 5.57, "[1-10]": 6.11}, "highest_hop": 2, "migration_barrier_eV": {"r²SCAN": 2.34, "PBEsol": 2.44, "RPBE": 2.13}}}], "result": {"in the perfect crystal": {"migration_barrier_eV": {"r²SCAN": 1.35, "PBEsol": 1.24, "RPBE": 1.17}}, "along [001]": {"migration_barrier_eV": {"r²SCAN": 2.34, "PBEsol": 2.44, "RPBE": 2.13}}, "along [1-10]": {"migration_barrier_eV": {"r²SCAN": 2.34, "PBEsol": 2.44, "RPBE": 2.13}}, "segregation_energy_eV_negative_if_bound": {"r²SCAN": -1.41, "PBEsol": -1.47, "RPBE": -1.3}, "easiest_top_over_the_lowest_state_in_the_perfect_crystal_eV": {"r²SCAN": 0.92, "PBEsol": 0.98, "RPBE": 0.83}, "easiest_direction_less_the_perfect_crystal_eV": {"r²SCAN": 0.98, "PBEsol": 1.21, "RPBE": 0.95}, "agreement": "The methods agree on the sign. In r²SCAN, PBEsol and RPBE the migration barrier is higher along the boundary. They span 0.26 eV, or 21% of the largest.", "with_the_segregation_energy_counted": {"about": "That difference plus the segregation energy is the change in the activation energy of the flux that this defect carries, while it's dilute and in equilibrium with the perfect crystal. A strongly bound one soon fills its sites, and then gains less. Another defect may carry more.", "easiest_direction_less_the_perfect_crystal_eV": {"r²SCAN": -0.43, "PBEsol": -0.26, "RPBE": -0.34}, "agreement": "The methods agree on the sign. In r²SCAN, PBEsol and RPBE that flux has a lower activation energy along the boundary. They span 0.17 eV, or 40% of the largest."}, "log10_rates": {"about": "The common logarithm of (kT/h) exp(−E/kT), per second, with that migration barrier as E. The prefactor is assumed, and entropies and correlation are left out, so it may be off by a few powers of ten. It's for a defect that is already there.", "at_100_C": {"easiest direction": {"r²SCAN": -18.7, "PBEsol": -20.1, "RPBE": -15.9, "spread": 4.2}, "perfect crystal": {"r²SCAN": -5.3, "PBEsol": -3.9, "RPBE": -2.9, "spread": 2.4}}, "at_400_C": {"easiest direction": {"r²SCAN": -4.4, "PBEsol": -5.1, "RPBE": -2.8, "spread": 2.3}, "perfect crystal": {"r²SCAN": 3.0, "PBEsol": 3.9, "RPBE": 4.4, "spread": 1.4}}}}, "structures": {"of": "Zr in place of Si, with one Si vacancy, at the boundary, relaxed in r²SCAN", "cell_A": [[5.5689, 6.1081, 0.0], [-5.5689, 6.1081, 0.0], [0.0, 0.0, 25.0817]], "boundary_at_z_A": 12.54, "symbols": "Ni Ni Ni Ni Ni Ni Ni Ni Ni Ni Ni Ni Si Si Si Si Si Si Si Si Si Si Si Si Ni Ni Ni Ni Ni Ni Ni Ni Ni Ni Ni Ni Ni Ni Ni Ni Ni Ni Ni Ni Ni Ni Ni Ni Ni Ni Ni Ni Ni Ni Ni Ni Ni Ni Ni Ni Ni Ni Ni Ni Ni Ni Ni Ni Ni Ni Ni Ni Ni Ni Ni Ni Ni Ni Ni Ni Ni Ni Ni Ni Si Si Si Si Si Si Si Si Si Si Si Si Si Si Si Si Si Si Si Si Si Si Si Si Si Si Si Si Si Si Si Si Si Si Si Si Si Si Si Si Si Si Si Si Si Si Si Si Si Si Si Si Si Si Si Si Si Si Zr", "lowest_form_A": [[5.26, 5.53, 0.01], [3.11, 4.83, 1.3], [0.39, 1.62, 1.34], [3.17, 4.68, 23.75], [0.33, 1.78, 23.78], [2.47, 2.48, 25.08], [5.26, 11.64, 0.01], [3.11, 10.94, 1.3], [0.39, 7.73, 1.34], [3.17, 10.78, 23.75], [0.33, 7.89, 23.78], [2.47, 8.59, 25.08], [4.61, 3.31, 0.41], [3.81, 0.9, 0.97], [0.95, 5.47, 1.93], [3.74, 2.42, 23.15], [1.02, 3.96, 24.11], [1.82, 0.26, 24.67], [4.61, 9.42, 0.41], [3.81, 7.01, 0.97], [0.95, 11.58, 1.93], [3.74, 8.52, 23.15], [1.02, 10.06, 24.11], [1.82, 6.37, 24.67], [5.22, 3.77, 2.73], [2.45, 0.8, 2.87], [0.34, 5.94, 4.17], [3.13, 2.96, 4.2], [5.23, 1.99, 5.54], [2.44, 5.11, 5.57], [0.34, 4.12, 6.93], [3.13, 1.14, 7.03], [5.2, 0.2, 8.35], [2.43, 3.3, 8.35], [0.33, 2.34, 9.66], [3.08, 5.47, 9.74], [2.42, 1.47, 11.25], [5.16, 4.56, 10.95], [3.23, 3.63, 12.52], [0.29, 0.56, 12.56], [2.56, 1.17, 13.79], [5.13, 4.63, 14.04], [0.33, 2.3, 15.27], [3.09, 5.31, 15.48], [5.22, 0.16, 16.71], [2.45, 3.12, 16.72], [0.34, 4.11, 18.08], [3.12, 1.0, 18.12], [5.24, 2.0, 19.5], [2.45, 4.99, 19.56], [0.34, 5.98, 20.88], [3.13, 2.85, 20.91], [5.24, 3.84, 22.22], [2.44, 0.7, 22.35], [5.22, 9.88, 2.73], [2.45, 6.91, 2.87], [0.34, 12.05, 4.17], [3.13, 9.06, 4.19], [5.23, 8.09, 5.53], [2.44, 11.22, 5.57], [0.35, 10.24, 6.92], [3.12, 7.23, 7.0], [5.22, 6.26, 8.37], [2.45, 9.43, 8.36], [0.35, 8.46, 9.67], [3.14, 11.59, 9.79], [2.39, 7.55, 11.19], [5.25, 10.41, 11.17], [3.1, 9.75, 12.49], [0.39, 6.28, 12.51], [2.38, 7.31, 13.81], [5.23, 10.43, 13.88], [0.35, 8.46, 15.32], [3.16, 11.4, 15.35], [5.23, 6.25, 16.67], [2.45, 9.26, 16.74], [0.36, 10.22, 18.08], [3.12, 7.09, 18.1], [5.24, 8.11, 19.48], [2.45, 11.1, 19.54], [0.35, 12.09, 20.87], [3.13, 8.96, 20.92], [5.24, 9.94, 22.22], [2.44, 6.81, 22.34], [1.89, 3.09, 2.24], [4.66, 1.55, 3.28], [3.72, 5.18, 3.63], [0.94, 3.68, 4.65], [1.86, 1.26, 5.11], [4.64, 5.84, 6.08], [3.71, 3.4, 6.45], [0.93, 1.86, 7.46], [1.8, 5.56, 7.86], [4.6, 4.01, 8.83], [3.74, 1.64, 9.4], [0.85, 6.15, 10.28], [1.9, 3.71, 10.62], [3.71, 5.88, 12.1], [1.08, 2.72, 12.93], [1.86, 5.05, 13.59], [4.77, 0.56, 14.42], [3.71, 2.99, 14.74], [0.88, 4.53, 15.84], [1.89, 0.92, 16.12], [4.62, 2.41, 17.2], [3.73, 4.83, 17.65], [0.92, 0.28, 18.59], [1.87, 2.72, 18.99], [4.65, 4.26, 19.99], [3.72, 0.59, 20.42], [0.93, 2.1, 21.44], [1.88, 4.57, 21.81], [4.68, 0.02, 22.84], [1.89, 9.2, 2.24], [4.66, 7.65, 3.27], [3.72, 11.29, 3.64], [0.94, 9.79, 4.64], [1.85, 7.37, 5.1], [4.63, 11.95, 6.08], [3.72, 9.51, 6.45], [0.93, 8.0, 7.46], [1.85, 11.66, 7.87], [4.63, 10.17, 8.87], [3.68, 7.7, 9.26], [0.95, 12.32, 10.28], [1.82, 9.88, 10.61], [4.55, 8.28, 11.58], [3.78, 12.0, 12.1], [1.72, 11.2, 13.46], [4.54, 6.79, 14.47], [3.58, 9.1, 14.71], [0.96, 10.67, 15.82], [1.82, 7.04, 16.17], [4.63, 8.51, 17.18], [3.71, 10.96, 17.61], [0.92, 6.38, 18.62], [1.87, 8.81, 19.0], [4.64, 10.37, 19.99], [3.73, 6.7, 20.41], [0.93, 8.21, 21.44], [1.88, 10.69, 21.8], [4.68, 6.13, 22.84], [5.8, 2.6, 12.55]], "top_of_the_easiest_route_A": [[5.26, 5.53, 0.01], [3.11, 4.83, 1.3], [0.39, 1.62, 1.34], [3.17, 4.68, 23.75], [0.33, 1.78, 23.78], [2.47, 2.48, 25.08], [5.26, 11.64, 0.01], [3.11, 10.94, 1.3], [0.39, 7.73, 1.34], [3.17, 10.78, 23.75], [0.33, 7.89, 23.78], [2.47, 8.59, 25.08], [4.61, 3.31, 0.41], [3.81, 0.9, 0.97], [0.95, 5.47, 1.93], [3.74, 2.42, 23.15], [1.02, 3.96, 24.11], [1.82, 0.26, 24.67], [4.61, 9.42, 0.41], [3.81, 7.01, 0.97], [0.95, 11.58, 1.93], [3.74, 8.52, 23.15], [1.02, 10.06, 24.11], [1.82, 6.37, 24.67], [5.23, 3.74, 2.73], [2.45, 0.79, 2.86], [0.34, 5.92, 4.15], [3.13, 2.92, 4.22], [5.24, 1.94, 5.56], [2.45, 5.07, 5.49], [0.3, 4.05, 6.9], [3.08, 1.02, 6.96], [5.26, 0.14, 8.26], [2.37, 3.08, 8.27], [0.51, 2.52, 10.02], [2.57, 6.49, 9.34], [2.54, 1.62, 11.14], [5.58, 4.61, 11.75], [3.27, 3.82, 12.58], [0.35, 0.88, 12.6], [2.5, 1.46, 13.81], [5.2, 4.65, 14.14], [0.35, 2.45, 15.27], [3.11, 5.42, 15.41], [5.23, 0.28, 16.73], [2.43, 3.26, 16.76], [0.35, 4.22, 18.08], [3.12, 1.09, 18.15], [5.23, 2.07, 19.52], [2.44, 5.06, 19.56], [0.35, 6.02, 20.89], [3.13, 2.89, 20.92], [5.24, 3.86, 22.22], [2.43, 0.72, 22.35], [5.22, 9.86, 2.72], [2.46, 6.89, 2.88], [0.34, 12.01, 4.16], [3.12, 9.04, 4.19], [5.2, 8.05, 5.52], [2.44, 11.17, 5.59], [0.33, 10.12, 7.01], [3.17, 7.18, 6.99], [5.19, 6.24, 8.29], [2.5, 9.38, 8.42], [0.44, 8.37, 9.58], [3.14, 11.63, 9.78], [2.39, 7.76, 11.34], [5.16, 10.65, 11.34], [3.03, 9.93, 12.61], [0.32, 6.8, 12.61], [2.45, 7.48, 13.91], [5.2, 10.72, 13.89], [0.36, 8.55, 15.38], [3.14, 11.53, 15.42], [5.24, 6.36, 16.7], [2.47, 9.35, 16.79], [0.35, 10.32, 18.11], [3.14, 7.2, 18.15], [5.23, 8.18, 19.51], [2.45, 11.17, 19.55], [0.35, 12.13, 20.88], [3.14, 9.01, 20.93], [5.24, 9.97, 22.22], [2.44, 6.83, 22.35], [1.9, 3.08, 2.24], [4.66, 1.53, 3.29], [3.73, 5.15, 3.6], [0.93, 3.64, 4.63], [1.84, 1.21, 5.08], [4.65, 5.72, 6.08], [3.72, 3.35, 6.54], [0.86, 1.79, 7.44], [1.95, 5.22, 7.74], [3.79, 1.6, 9.19], [0.71, 6.21, 10.42], [4.72, 2.35, 11.53], [3.76, 6.05, 12.14], [1.16, 3.06, 12.45], [1.78, 5.28, 13.48], [4.62, 0.77, 14.51], [3.68, 3.14, 14.83], [0.91, 4.67, 15.8], [1.88, 1.06, 16.16], [4.61, 2.52, 17.25], [3.72, 4.95, 17.64], [0.93, 0.37, 18.61], [1.85, 2.8, 19.02], [4.63, 4.33, 20.01], [3.73, 0.64, 20.44], [0.93, 2.14, 21.45], [1.87, 4.61, 21.81], [4.67, 0.04, 22.85], [1.89, 9.19, 2.24], [4.66, 7.63, 3.27], [3.71, 11.27, 3.63], [0.92, 9.76, 4.69], [1.87, 7.32, 5.11], [4.63, 11.88, 6.05], [3.68, 9.45, 6.46], [1.02, 7.92, 7.43], [1.78, 11.59, 7.92], [4.8, 10.25, 9.01], [4.11, 7.94, 9.28], [0.89, 12.33, 10.29], [1.8, 9.93, 10.59], [4.48, 8.48, 11.71], [3.7, 12.16, 12.17], [0.94, 9.02, 13.14], [1.7, 11.52, 13.54], [4.62, 6.9, 14.48], [3.7, 9.26, 14.8], [0.99, 10.78, 15.9], [1.86, 7.12, 16.23], [4.66, 8.62, 17.2], [3.73, 11.06, 17.64], [0.94, 6.48, 18.64], [1.86, 8.9, 19.03], [4.64, 10.44, 20.0], [3.74, 6.76, 20.44], [0.94, 8.25, 21.46], [1.87, 10.72, 21.81], [4.67, 6.14, 22.84], [4.0, 4.37, 9.72]]}, "run_times": ["search for forms and paths on the learned potential PET-MAD, 2 runs (95 to 143 atoms): 32 to 5,125 s each on 16 vCPUs (AMD EPYC, AMD EPYC 9755).", "r²SCAN relaxations of forms, paths and saddles in the DFT code, 26 runs (95 to 143 atoms): 10 to 126 s each on one H100.", "force constants on the learned potential PET-MAD, from which DFT's optimiser starts, 18 runs (95 to 143 atoms): 34 to 265 s each on 8 vCPUs (AMD EPYC, AMD EPYC 9755, Intel Xeon).", "search for forms and paths on the learned potential PET-MAD, 20 runs (95 to 143 atoms): 1 to 1,160 s each on 8 vCPUs (AMD EPYC, AMD EPYC 9755, Intel Xeon).", "r²SCAN single point, with a search for lower electronic states, in the DFT code, 5 runs (143 atoms): 38 to 52 s each on one H100.", "PBEsol stresses of the perfect crystal, for its lattice, in the DFT code (8 atoms): 54 s on 16 vCPUs (AMD EPYC).", "PBEsol single point, with a search for lower electronic states, in the DFT code, 2 runs (143 atoms): 22 to 25 s each on one H100.", "RPBE stresses of the perfect crystal, for its lattice, in the DFT code (8 atoms): 49 s on 16 vCPUs (AMD EPYC).", "RPBE single point, with a search for lower electronic states, in the DFT code, 2 runs (143 atoms): 20 to 25 s each on one H100.", "r²SCAN single point, with a search for lower electronic states, in the DFT code (144 atoms): 32 s on one H200.", "PBEsol single point, with a search for lower electronic states, in the DFT code (144 atoms): 21 s on one H200.", "RPBE single point, with a search for lower electronic states, in the DFT code (144 atoms): 19 s on one H200.", "r²SCAN relaxations of forms, paths and saddles in the DFT code, 8 runs (95 atoms): 217 to 639 s each on 8 vCPUs (AMD EPYC 9755).", "r²SCAN single point, with a search for lower electronic states, in the DFT code, 5 runs (95 to 96 atoms): 413 to 824 s each on 8 vCPUs (AMD EPYC, AMD EPYC 9755).", "PBEsol single point, with a search for lower electronic states, in the DFT code, 3 runs (95 to 96 atoms): 172 to 317 s each on 8 vCPUs (AMD EPYC, AMD EPYC 9755).", "RPBE single point, with a search for lower electronic states, in the DFT code, 3 runs (95 to 96 atoms): 156 to 283 s each on 8 vCPUs (AMD EPYC, AMD EPYC 9755)."]}